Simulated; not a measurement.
{"material": "amorphous As₁₃Ge₁₃Se₇₄", "family": "infrared chalcogenide glasses", "design": {"base": "Se", "second": "As", "second_percent": 13, "third": "Ge", "third_percent": 13, "fourth": null, "fourth_percent": 0}, "nominal_atomic_percent": {"As": 13.0, "Ge": 13.0, "Se": 74.0}, "method": "One cell of this glass, which learned potentials quenched from the melt and DFT then relaxed. One cell's values scatter about the glass's. The melts were cooled under a load, which was chosen to bring six trial glasses near their measured densities. So fast a quench leaves more disorder than a real glass has, and the composition may really crystallise or unmix. VASP then calculated the cells in r²SCAN+rVV10 at one k-point, without spin. A cell counts as relaxed if no force is over 0.15 eV/Å. A learned potential proposes how the ions follow a strain or a field, and directions in which it slides are pinned. That can leave one cell's modulus a fifth too high. The moduli are Voigt's averages, an upper bound. Neighbours are counted within 0.4 Å of the sum of their covalent radii but not across four-membered rings, and their means are over the atoms. The mean bond length averages each kind of bond's median. The formation energy is from the elements' crystals and molecules, whose runs had their own cutoff and k-meshes, with no correction. The electrons' responses are plain r²SCAN's. The spectrum is of independent electrons on a finer mesh, with the empty bands raised by HSE06's shift. Tauc's line is fitted where α is 100,000 to 400,000 per cm. The index is at 1550 nm, from that spectrum alone. The index leaves out the defects' absorption, below the Tauc gap or under 0.25 eV in r²SCAN. A nearly gapless cell's index can be a fifth from the others'.", "check_against_measurements": {"summary": "Against measurements on chalcogenide films and glasses, this method's mean error, and its root-mean-square error in a change, were: density 3% low and 4% (32 cases, and 1 with no value); Young's modulus 14% low and 20% (32 cases); index 7% high and 11% (18 cases); dielectric constant κ 4% high and 24% (8 cases, and 2 with no value); Tauc gap 22% low and 29% (27 cases). Over amorphous materials of all sorts, they were 1% high and 2% for 50 bond lengths, and 1% high and 13% for 53 coordination numbers. Between like materials the Tauc gap did no better than predicting no change. There were too few cases to judge dielectric constant κ. No formation energy or thermal conductivity was compared.", "properties": {"density": {"bar": "met", "least_change_taken_as_resolved": "10%"}, "Young's modulus": {"bar": "missed, with an error in a change of 20%, against a bar of 13% and 44% for predicting no change", "least_change_taken_as_resolved": "22%"}, "refractive index": {"bar": "missed, with an error in a change of 11%, against a bar of 3.5% and 22% for predicting no change", "least_change_taken_as_resolved": "13%"}, "mean bond length": {"bar": "missed, with an error in a change of 2.7% among films, against a bar of 2% and 22% for predicting no change", "least_change_taken_as_resolved": "4%"}, "mean coordination number": {"bar": "missed, with an error in a change of 13% (15% among films), against a bar of 10% and 69% for predicting no change", "least_change_taken_as_resolved": "17%"}}, "failed": {"Tauc gap, between like materials": "an error in a change of 29%, against a bar of 9% and 24% for predicting no change"}}, "atoms_in_the_cell": {"As": 14, "Ge": 13, "Se": 76}, "density_g_per_cm3": 4.284, "youngs_modulus_gpa": 11.603, "mean_coordination": 2.369, "mean_bond_length_angstrom": 2.398, "formation_energy_ev_per_atom": -0.056, "static_dielectric_constant": 11.928, "refractive_index": 2.65, "tauc_gap_ev": 1.623, "bulk_modulus_gpa": 11.302, "shear_modulus_gpa": 4.366, "electronic_dielectric_constant": 8.452, "hse06_gap_between_levels_at_gamma_ev": 0.514, "failures": [], "structure_from_the_learned_potential": {"cubic_cell_side_angstrom": 14.508, "positions_angstrom": {"As": [[0.126, 1.447, 1.394], [3.887, 11.217, 11.459], [5.272, 9.863, 5.429], [13.834, 8.55, 6.106], [7.438, 4.046, 11.165], [4.159, 4.023, 11.463], [7.346, 8.463, 3.587], [10.688, 11.426, 1.516], [2.724, 3.881, 0.569], [7.797, 8.506, 8.644], [13.041, 8.707, 9.704], [6.309, 0.29, 2.963], [7.735, 3.372, 7.535], [8.518, 5.621, 2.002]], "Ge": [[1.889, 1.449, 12.093], [4.587, 8.769, 0.935], [1.648, 7.887, 12.827], [9.947, 0.76, 8.84], [12.682, 14.209, 11.062], [10.669, 11.445, 9.722], [10.223, 6.798, 11.191], [7.401, 12.075, 4.975], [13.948, 0.856, 4.396], [9.18, 13.227, 13.841], [13.796, 9.481, 0.611], [13.26, 10.929, 4.015], [1.355, 13.0, 9.913]], "Se": [[3.78, 3.233, 2.62], [3.927, 7.466, 13.531], [2.992, 2.349, 10.209], [0.074, 7.338, 1.387], [3.065, 10.692, 5.567], [1.19, 14.495, 3.052], [1.735, 13.587, 12.203], [1.714, 1.24, 6.85], [4.094, 11.057, 0.473], [9.422, 7.241, 3.497], [8.446, 11.401, 0.609], [0.134, 6.308, 13.771], [6.987, 7.143, 6.756], [1.123, 10.75, 9.674], [4.776, 7.84, 6.651], [3.44, 0.514, 5.348], [11.736, 8.545, 11.706], [12.944, 6.389, 8.937], [3.647, 7.978, 2.993], [14.316, 11.414, 1.903], [1.108, 7.131, 5.252], [6.753, 5.064, 3.562], [6.358, 11.325, 7.004], [10.301, 13.055, 8.0], [0.125, 5.616, 10.436], [6.014, 2.883, 5.917], [4.925, 13.127, 10.37], [8.832, 10.312, 4.15], [6.051, 3.366, 2.058], [8.669, 10.884, 10.922], [0.532, 9.988, 13.116], [11.034, 6.065, 0.208], [9.116, 6.504, 9.122], [11.346, 9.656, 8.256], [12.575, 8.663, 4.037], [6.945, 8.426, 1.121], [12.882, 13.885, 5.917], [14.503, 10.89, 6.031], [14.282, 2.556, 12.283], [5.306, 0.711, 6.67], [10.636, 4.044, 13.547], [9.547, 2.897, 6.004], [10.805, 1.125, 10.984], [8.315, 0.878, 14.43], [3.367, 13.462, 8.648], [11.098, 2.514, 7.704], [6.191, 8.197, 10.437], [11.641, 12.654, 4.355], [5.754, 12.451, 3.322], [10.052, 3.822, 2.625], [0.357, 2.682, 5.61], [12.548, 1.565, 2.646], [3.454, 4.832, 6.951], [8.713, 0.202, 3.064], [4.266, 9.419, 9.833], [2.393, 9.921, 3.4], [14.152, 0.064, 9.24], [5.937, 2.719, 12.503], [6.141, 0.253, 0.53], [0.725, 3.72, 1.901], [12.265, 11.911, 11.414], [11.413, 13.275, 0.128], [5.605, 11.134, 13.167], [8.684, 7.371, 12.887], [13.23, 0.678, 13.202], [7.636, 1.317, 8.859], [8.612, 14.103, 5.34], [8.309, 13.082, 11.599], [5.62, 4.692, 9.668], [11.954, 5.159, 2.174], [11.336, 4.692, 11.399], [7.235, 5.489, 13.103], [11.415, 9.392, 0.39], [1.872, 7.221, 10.493], [1.447, 5.799, 7.231], [3.016, 1.63, 14.191]]}}, "structure_relaxed_by_dft": {"cubic_cell_side_angstrom": 14.58, "positions_angstrom": {"As": [[0.18, 0.72, 1.261], [3.918, 10.88, 11.287], [5.288, 9.76, 5.449], [13.928, 8.759, 6.323], [7.36, 4.28, 11.526], [4.001, 3.705, 11.56], [7.563, 8.496, 3.623], [10.813, 11.627, 1.5], [2.642, 3.419, 0.128], [8.182, 8.603, 8.558], [13.03, 9.374, 9.999], [6.201, 14.51, 2.818], [7.482, 3.801, 7.862], [8.516, 5.422, 2.114]], "Ge": [[2.131, 1.01, 11.858], [4.762, 8.995, 1.021], [1.828, 7.763, 13.439], [9.72, 0.973, 8.6], [12.786, 14.499, 10.748], [10.565, 11.771, 9.662], [10.311, 6.947, 11.343], [7.573, 11.929, 4.952], [13.967, 0.787, 4.368], [9.376, 13.431, 13.865], [13.738, 9.419, 0.851], [13.262, 11.057, 4.113], [1.362, 12.84, 9.598]], "Se": [[3.591, 3.161, 2.343], [4.171, 7.479, 13.852], [3.614, 1.764, 10.157], [14.397, 7.353, 1.896], [3.071, 10.383, 5.986], [1.22, 14.317, 3.268], [1.483, 13.318, 11.937], [1.748, 1.091, 6.678], [4.399, 11.213, 0.182], [9.499, 7.073, 3.553], [8.569, 11.637, 0.565], [0.452, 6.156, 14.53], [7.459, 7.169, 6.629], [1.279, 10.556, 9.32], [5.179, 7.611, 6.586], [3.546, 0.941, 5.099], [11.649, 8.789, 11.909], [13.519, 7.127, 9.111], [3.367, 8.272, 2.829], [14.309, 11.435, 1.984], [1.014, 7.168, 5.537], [6.725, 4.786, 3.672], [6.573, 11.133, 6.979], [10.041, 13.273, 7.895], [14.412, 6.142, 11.034], [5.345, 3.774, 6.557], [4.825, 12.973, 10.418], [9.145, 10.306, 4.13], [5.952, 3.087, 2.224], [8.618, 11.24, 10.953], [0.566, 9.792, 13.523], [11.043, 6.054, 0.364], [9.311, 6.564, 9.242], [11.327, 9.938, 8.325], [12.67, 8.734, 4.246], [7.111, 8.511, 1.212], [12.774, 14.011, 5.922], [14.557, 11.129, 6.099], [0.309, 2.563, 11.704], [5.286, 1.418, 6.55], [10.676, 4.159, 13.573], [8.736, 3.235, 5.868], [10.996, 1.452, 10.52], [8.431, 0.946, 0.026], [3.494, 13.321, 8.52], [10.624, 2.63, 7.129], [6.444, 8.209, 10.177], [11.556, 12.712, 4.396], [5.908, 12.088, 3.28], [10.117, 3.641, 2.675], [0.28, 2.593, 5.657], [12.67, 1.213, 2.445], [2.649, 4.639, 7.904], [8.569, 0.181, 3.073], [4.498, 9.346, 9.487], [2.39, 10.218, 3.679], [14.29, 14.507, 8.903], [5.895, 2.896, 12.861], [6.291, 0.053, 0.369], [0.561, 3.098, 1.336], [12.241, 12.254, 11.283], [11.651, 13.32, 14.525], [5.775, 10.905, 12.884], [8.804, 7.496, 13.091], [13.382, 1.144, 12.767], [7.453, 1.6, 9.03], [8.384, 14.139, 5.348], [8.436, 13.46, 11.665], [5.461, 4.936, 10.111], [12.01, 5.035, 2.289], [11.504, 4.864, 11.507], [7.232, 5.723, 13.421], [11.372, 9.432, 0.587], [2.057, 6.967, 11.204], [2.143, 6.796, 7.643], [3.063, 1.102, 14.066]]}}, "run_times": ["melt and quench on a learned NEP in LAMMPS, and an anneal on PET-MAD-S 1.6, 6 runs (97 to 103 atoms): 1,355 to 1,510 s each on 4 vCPUs (AMD EPYC).", "r²SCAN+rVV10 relaxation in VASP, 6 runs (97 to 103 atoms): 477 to 3,151 s each on 16 vCPUs (AMD EPYC, Intel Xeon).", "r²SCAN response to a field in VASP, 4 runs (97 to 103 atoms): 1,748 to 3,655 s each on 16 vCPUs (AMD EPYC).", "r²SCAN+rVV10 force constants in VASP, 4 runs (97 to 103 atoms): 360 to 861 s each on 16 vCPUs (AMD EPYC, Intel Xeon).", "r²SCAN+rVV10 elastic constants in VASP, 6 runs (97 to 103 atoms): 619 to 3,198 s each on 16 vCPUs (AMD EPYC, Intel Xeon).", "HSE06 levels in VASP, 4 runs (97 to 103 atoms): 188 to 339 s each on 16 vCPUs (AMD EPYC).", "r²SCAN optical spectrum in VASP, 4 runs (97 to 103 atoms): 349 to 717 s each on 16 vCPUs (AMD EPYC, Intel Xeon)."]}